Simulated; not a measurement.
{"formula": "La11Ni4Zn9", "space_group": "Cmmm", "property": "electric field gradients and quadrupole couplings", "method": {"name": "r²SCAN", "program": "our DFT code", "known_error": "In our tests on 74 crystals, none a known magnet or with a U, 83 quadrupole couplings lay typically 10% from the measured ones, but small ones can be far off, and in four salts with nearly degenerate d orbitals Fe's Mössbauer splittings were mostly 1.6 to 3 times too large."}, "notes": ["The gradients are for atoms at rest. Vzz is the tensor's principal value of largest size. A coupling is the size of eQVzz/h, for the isotope's tabulated quadrupole moment Q (Stone, IAEA, INDC(NDS)-0833, 2021). A site's number counts its element's sites in the structure's order.", "The gradient at Ni is less sure than the known error says. In our repeats of gradients over 0.3 × 10²¹ V/m² that passed our other checks, our DFT code's and VASP's sizes differed by over a quarter at 17 of 48 sites of Ni and 12 of 44 of Ir, against 4% of all others.", "The gradients are those of the magnetic state, whose order, uneven filling of the orbitals or slight distortion can give a site a gradient or an asymmetry that the structure's symmetry forbids. Where it makes a site's atoms differ, the largest is given. An NQR line leaves out the hyperfine field of that order, which would split it."], "caution": "Some of these results are doubtful; see the notes after them.", "values": {"sites": {"La1": {"Vzz_1e21_V_per_m2": -12.1, "asymmetry": 0.91, "Vzz_axis": "along a", "isotope": "139La", "quadrupole_coupling_size_MHz": 60.2, "highest_NQR_line_MHz": 11.7}, "La2": {"Vzz_1e21_V_per_m2": 2.76, "asymmetry": 0.25, "Vzz_axis": "along c", "isotope": "139La", "quadrupole_coupling_size_MHz": 13.8, "highest_NQR_line_MHz": 2.93}, "La3": {"Vzz_1e21_V_per_m2": 13.1, "asymmetry": 0.2, "Vzz_axis": "along a (towards a neighbouring La)", "isotope": "139La", "quadrupole_coupling_size_MHz": 65.1, "highest_NQR_line_MHz": 13.9}, "La4": {"Vzz_1e21_V_per_m2": -2.43, "asymmetry": 0.89, "Vzz_axis": "along b", "isotope": "139La", "quadrupole_coupling_size_MHz": 12.1, "highest_NQR_line_MHz": 2.38}, "La5": {"Vzz_1e21_V_per_m2": -5.57, "asymmetry": 0.36, "Vzz_axis": "along c", "isotope": "139La", "quadrupole_coupling_size_MHz": 27.7, "highest_NQR_line_MHz": 5.86}, "Ni": {"Vzz_1e21_V_per_m2": 6.53, "asymmetry": 0.77, "isotope": "61Ni", "quadrupole_coupling_size_MHz": 25.6, "highest_NQR_line_MHz": 14.0}, "Zn1": {"Vzz_1e21_V_per_m2": 0.89, "asymmetry": 0.73, "isotope": "67Zn", "quadrupole_coupling_size_MHz": 2.63, "highest_NQR_line_MHz": 0.727}, "Zn2": {"Vzz_1e21_V_per_m2": 3.59, "asymmetry": 0.49, "isotope": "67Zn", "quadrupole_coupling_size_MHz": 10.6, "highest_NQR_line_MHz": 3.05}, "Zn3": {"Vzz_1e21_V_per_m2": 2.39, "asymmetry": 0.19, "isotope": "67Zn", "quadrupole_coupling_size_MHz": 7.05, "highest_NQR_line_MHz": 2.1}}}, "structure": {"cell": {"a": 14.313, "b": 21.541, "c": 3.735}, "sites": [["La", "2a", 0, 0, 0], ["La", "4g", 0.3068, 0, 0], ["La", "4i", 0, 0.1686, 0], ["La", "4i", 0, 0.3752, 0], ["La", "8p", 0.2405, 0.1715, 0], ["Ni", "8q", 0.1554, 0.3954, 0.5], ["Zn", "2c", 0.5, 0, 0.5], ["Zn", "8q", 0.098, 0.2708, 0.5], ["Zn", "8q", 0.1503, 0.068, 0.5]], "relaxed_in": "r²SCAN", "starting_structure": "a calculated one from the Alexandria database"}, "ground_state": {"method": "r²SCAN", "program": "our DFT code", "energy_above_hull_meV_per_atom": 0, "magnetic_order": "ferromagnetic", "kind_of_order_is_decided_in_this_method": false}, "notes_on_the_results": {"notes": ["At La2, a coarser mesh of k-points changes the gradient by 5%.", "At Ni, Zn1, Zn2 and Zn3, a coarser mesh of k-points may change the gradient by up to a quarter, or by 0.04 × 10²¹ V/m² where it is small.", "Where the asymmetry is near 1, Vzz's sign and axis say little.", "The remaining notes are on the crystal's structure and ground state.", "The magnetic order is undecided, since the lowest states are too close to rank with confidence. DFT often gives a metal weak moments that the real one lacks, so this one's may not be real."]}, "run_times": {"this_property": ["Our DFT code, r²SCAN single point with electric field gradients, 2 runs (24 atoms, spin-polarised): 2.0 min (168 k-points) and 3.2 min (330 k-points) on 16 vCPUs (AMD EPYC)."]}}